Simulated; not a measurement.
{"material": "amorphous SiO₂/largely crystalline HfO₂ with an oxide layer of Hg, at 3.6×10¹⁴ cations/cm²", "family": "thinner and thicker dipole layers between amorphous silica and largely crystalline hafnia", "design": {"dopant": "Hg", "codopant": null, "share": 50, "cations": 4}, "added_cations_1e14_per_cm2": {"Hg": 3.63}, "method": "Learned potentials made this structure. NEP89 quenched the two films, and PET-MAD relaxed them, and then, with every mass set to 25 u, melted the middle of the stack at 5000 K, held it at 3200 K for 4.5 ps, cooled it to 1400 K in 9 ps and then to 100 K, and relaxed it. r²SCAN at 500 eV (PAW, Γ point, dipole correction) then relaxed it for up to 12 steps, towards 0.12 eV/Å. Atoms tagged 0 stayed where the potentials put them, and those tagged 2 moved as one body. The undoped stacks' and crystalline oxides' values were calculated beforehand in the DFT code, with the same PAW files. A threshold shift is the vacuum step of a blank, which is the same stack with a layer of HfO₂, less this stack's. The blank's layer has as many cations as this one. What HSE06 adds to the blank is taken from a blank with eight. No cell was tested for whether bonds still join the silica to the hafnia.", "check_against_measurements": "At this dose the method failed its check. With La, Al and Y, mean shifts from the blank were 0.165 V off, where predicting no shift gives 0.166, though the three came out in the measured order. From the stack with no layer, which wasn't the check's zero, they were 0.05 V off. The measured values were interpolated or scaled from other doses, and the other elements and quantities are unchecked at this one. No measured shift was compared for Hg.", "limits": "There is no silicon channel, gate metal or fixed charge, and the layer was put at the interface by hand. The potentials have no explicit long-range electrostatics. PET-MAD's energies favour large dipoles more than r²SCAN's do, so it probably exaggerates differences between layers. The slab's free faces can set its gap. The melt's height is fixed by an assumed volume for each oxide, which the added thickness mostly repeats.", "note": "This is one small glass. Its step scatters from glass to glass by 0.6 to 1.2 V, depending on the layer, so only the mean of many is a prediction. A state's shares are as the DFT code divides it among the atoms, and another division would give other shares.", "zero_of_the_shifts": "The blank only adds HfO₂ to HfO₂, which should shift nothing, yet its vacuum step lies 0.21 ± 0.05 V from that of the stack with no layer, for an unknown cause. So the zero of these shifts is unsure by about that much, and those from the blank were mostly more negative than the measured ones.", "threshold_shift_of_all_cells_V": {"mean": -0.625, "standard_error": 0.087, "cells": 96, "mean_from_the_stack_with_no_layer": -0.365}, "r2SCAN": {"vacuum_step_hafnia_less_silica_eV": -1.486, "slab_gap_eV": 0.621, "highest_filled_state_shares": {"O": 0.94, "Si": 0.0, "Hf": 0.06, "Hg": 0.0}, "lowest_empty_state_shares": {"O": 0.46, "Si": 0.01, "Hf": 0.03, "Hg": 0.49}, "threshold_shift_V": -0.112, "largest_force_left_eV_per_angstrom": 0.942, "dopants": {"Hg": {"effective_coordination_number": 2.04, "oxygen_bond_angstrom": 2.039, "share_of_its_oxygens_on_Si": 0.75, "share_of_its_oxygens_on_Hf": 0.25}}, "Si_O_Si_bridges": 42, "oxygens_on_one_Si": 12, "O_O_bonds": 0}, "structure_from_the_learned_potentials": {"cell_angstrom": [10.5, 10.5, 28.0], "elements": "O O Si O O Si O Si Si O O O Si O O O O O O O O O O Si O O O O O Si Si O Si Si O O O O Si O O O O Si Si O Si Si Si O O Si Si O Si O O O Si O O O Si O Si O O Si O O O Si O O Hf O O O Hf O Hf O O O O O O Hf O O Hf O O O O O Hf O Hf O Hf O Hf O Hf Hf O Hf Hf Hf O Hf O O Hf O O Hf O Hf O Hf O O O O O O O O Hf Hf O Hf O O O O Hf O Hf O O O Hg Hg Hg O Hg O O O", "tags": "10111001000001111011110001100110010111100010001010000010110100100001101012122121121112211211112112221122221222212121212211221221111211122221121211111111", "positions_angstrom": [[9.235, 7.108, 10.393], [4.267, 9.809, 8.847], [2.365, 2.714, 10.546], [8.168, 5.492, 13.618], [0.992, 2.616, 11.441], [1.011, 0.326, 6.8], [6.202, 9.382, 6.927], [3.638, 2.874, 13.192], [4.406, 6.244, 7.269], [1.91, 1.123, 5.699], [3.037, 5.492, 7.66], [6.726, 3.792, 5.239], [10.164, 8.204, 6.687], [1.209, 6.561, 9.954], [4.341, 3.063, 16.548], [0.903, 5.157, 12.171], [8.627, 3.769, 11.602], [7.624, 4.59, 7.657], [2.086, 9.445, 10.572], [8.089, 8.193, 14.67], [3.158, 6.304, 11.897], [2.844, 1.315, 9.937], [8.337, 10.475, 7.917], [10.288, 6.881, 9.229], [7.386, 8.302, 8.966], [2.061, 3.849, 9.43], [3.994, 1.317, 13.461], [5.408, 3.419, 7.521], [9.9, 5.67, 8.223], [1.375, 9.342, 12.065], [5.436, 9.994, 16.01], [10.489, 1.35, 7.506], [3.357, 1.663, 6.225], [1.623, 6.46, 11.53], [8.288, 2.269, 6.586], [1.028, 7.764, 12.284], [0.011, 10.176, 12.16], [6.54, 9.147, 16.833], [7.736, 7.738, 10.478], [9.252, 4.658, 5.735], [2.946, 2.609, 7.506], [0.332, 9.541, 6.074], [4.514, 9.604, 11.939], [2.288, 4.052, 7.835], [7.985, 3.82, 6.267], [8.599, 2.178, 9.221], [7.832, 2.802, 10.533], [4.647, 9.438, 7.306], [2.774, 10.299, 9.398], [0.233, 6.815, 6.052], [1.908, 10.267, 8.024], [6.268, 4.406, 8.51], [8.918, 1.454, 7.824], [4.84, 5.424, 5.903], [0.883, 3.643, 12.692], [10.433, 8.205, 8.302], [2.372, 9.771, 13.291], [6.571, 3.69, 9.913], [7.622, 9.087, 7.581], [7.656, 8.888, 11.568], [4.16, 0.255, 6.453], [5.475, 5.844, 8.477], [8.515, 3.972, 13.233], [4.175, 7.852, 7.059], [10.364, 5.351, 6.691], [8.543, 8.26, 6.528], [1.026, 4.237, 6.834], [3.945, 10.165, 13.349], [4.817, 9.509, 14.556], [4.233, 2.712, 5.309], [7.466, 1.588, 11.464], [5.255, 3.833, 5.924], [9.41, 7.754, 19.096], [6.63, 0.768, 22.7], [8.25, 2.21, 18.747], [6.634, 4.268, 22.71], [1.379, 0.766, 22.701], [7.886, 0.288, 18.724], [2.675, 9.509, 22.332], [1.038, 5.864, 17.539], [9.467, 5.905, 18.272], [9.4, 2.516, 20.941], [4.963, 0.65, 19.216], [6.35, 5.095, 16.06], [7.914, 4.674, 18.658], [9.072, 7.768, 22.753], [6.678, 6.015, 20.749], [6.226, 5.836, 18.376], [2.76, 3.912, 18.809], [6.675, 9.518, 20.743], [6.851, 2.669, 15.961], [10.291, 1.252, 19.082], [7.738, 6.949, 17.435], [6.109, 0.918, 15.649], [6.68, 2.525, 20.747], [7.626, 2.991, 14.118], [2.636, 6.012, 18.684], [1.427, 6.012, 20.749], [2.677, 2.512, 22.335], [6.631, 7.769, 22.702], [4.4, 2.549, 18.498], [5.822, 7.736, 19.145], [7.927, 9.515, 22.327], [4.147, 9.511, 20.941], [0.013, 0.766, 21.227], [7.928, 2.514, 22.331], [6.383, 2.472, 17.962], [7.928, 6.015, 22.334], [2.676, 6.01, 22.336], [0.012, 7.765, 21.228], [3.82, 7.762, 22.759], [4.297, 4.794, 15.704], [3.825, 4.261, 22.761], [4.634, 3.89, 13.919], [5.261, 7.763, 21.231], [4.273, 5.962, 17.474], [4.15, 6.013, 20.948], [0.795, 4.682, 15.701], [1.379, 7.762, 22.704], [0.016, 4.266, 21.231], [10.132, 3.696, 13.762], [7.5, 8.88, 18.581], [9.072, 0.763, 22.752], [9.399, 9.516, 20.935], [5.238, 4.289, 19.233], [3.82, 0.757, 22.754], [1.43, 2.522, 20.748], [2.497, 5.479, 15.274], [1.012, 3.033, 16.594], [2.614, 1.203, 18.478], [3.418, 9.874, 18.736], [5.266, 4.265, 21.235], [8.618, 2.456, 16.825], [1.142, 2.605, 18.528], [4.097, 9.927, 16.944], [4.152, 2.515, 20.947], [1.426, 9.513, 20.745], [9.075, 4.263, 22.755], [5.261, 0.763, 21.229], [10.394, 4.172, 19.157], [7.87, 6.436, 15.342], [1.383, 4.265, 22.709], [2.799, 7.968, 18.917], [9.4, 6.015, 20.945], [4.989, 6.492, 11.318], [6.133, 0.169, 11.507], [9.156, 9.236, 13.342], [2.089, 3.233, 13.718], [10.455, 0.17, 15.788], [6.842, 6.432, 10.774], [9.518, 5.614, 16.132], [3.546, 3.167, 11.575]]}, "structure_after_r2SCAN": {"cell_angstrom": [10.5, 10.5, 28.0], "elements": "O O Si O O Si O Si Si O O O Si O O O O O O O O O O Si O O O O O Si Si O Si Si O O O O Si O O O O Si Si O Si Si Si O O Si Si O Si O O O Si O O O Si O Si O O Si O O O Si O O Hf O O O Hf O Hf O O O O O O Hf O O Hf O O O O O Hf O Hf O Hf O Hf O Hf Hf O Hf Hf Hf O Hf O O Hf O O Hf O Hf O Hf O O O O O O O O Hf Hf O Hf O O O O Hf O Hf O O O Hg Hg Hg O Hg O O O", "tags": "10111001000001111011110001100110010111100010001010000010110100100001101012122121121112211211112112221122221222212121212211221221111211122221121211111111", "positions_angstrom": [[9.211, 7.07, 10.393], [4.267, 9.809, 8.847], [2.298, 2.711, 10.498], [7.943, 5.464, 13.479], [0.935, 2.603, 11.419], [1.011, 0.326, 6.8], [6.202, 9.382, 6.927], [3.588, 2.818, 13.045], [4.406, 6.244, 7.269], [1.91, 1.123, 5.699], [3.037, 5.492, 7.66], [6.726, 3.792, 5.239], [10.164, 8.204, 6.687], [1.207, 6.583, 9.956], [3.803, 3.298, 16.232], [0.868, 5.159, 12.138], [8.572, 3.691, 11.521], [7.624, 4.59, 7.657], [1.918, 9.441, 10.5], [7.807, 8.341, 14.415], [3.066, 6.524, 11.955], [2.818, 1.292, 9.967], [8.337, 10.475, 7.917], [10.288, 6.881, 9.229], [7.386, 8.302, 8.966], [1.974, 3.842, 9.407], [3.894, 1.239, 13.144], [5.408, 3.419, 7.521], [9.9, 5.67, 8.223], [1.192, 9.342, 11.957], [5.031, 10.1, 15.72], [10.489, 1.35, 7.506], [3.357, 1.663, 6.225], [1.53, 6.504, 11.541], [8.288, 2.269, 6.586], [0.797, 7.79, 12.25], [-0.166, 10.243, 12.041], [6.221, 9.424, 16.564], [7.727, 7.705, 10.436], [9.252, 4.658, 5.735], [2.946, 2.609, 7.506], [0.332, 9.541, 6.074], [4.34, 9.523, 11.678], [2.288, 4.052, 7.835], [7.985, 3.82, 6.267], [8.599, 2.178, 9.221], [7.753, 2.748, 10.471], [4.647, 9.438, 7.306], [2.753, 10.287, 9.387], [0.233, 6.815, 6.052], [1.908, 10.267, 8.024], [6.268, 4.406, 8.51], [8.918, 1.454, 7.824], [4.84, 5.424, 5.903], [0.839, 3.649, 12.656], [10.433, 8.205, 8.302], [2.192, 9.781, 13.164], [6.508, 3.666, 9.912], [7.622, 9.087, 7.581], [7.654, 8.919, 11.505], [4.16, 0.255, 6.453], [5.475, 5.844, 8.477], [8.39, 3.961, 13.116], [4.175, 7.852, 7.059], [10.364, 5.351, 6.691], [8.543, 8.26, 6.528], [1.026, 4.237, 6.834], [3.775, 10.106, 13.089], [4.633, 9.393, 14.276], [4.233, 2.712, 5.309], [7.323, 1.503, 11.364], [5.255, 3.833, 5.924], [8.849, 7.923, 18.753], [6.025, 0.889, 22.313], [7.695, 2.411, 18.457], [6.028, 4.388, 22.323], [0.774, 0.887, 22.314], [7.312, 0.499, 18.528], [2.069, 9.629, 21.945], [0.519, 6.054, 17.318], [8.906, 6.039, 18.015], [8.795, 2.636, 20.554], [4.437, 0.778, 18.814], [5.853, 5.243, 15.718], [7.333, 4.784, 18.296], [8.466, 7.888, 22.366], [6.073, 6.135, 20.361], [5.667, 5.99, 18.019], [2.211, 4.026, 18.492], [6.07, 9.638, 20.356], [6.126, 2.905, 15.541], [9.698, 1.397, 18.657], [7.19, 7.097, 17.111], [5.531, 1.086, 15.287], [6.074, 2.645, 20.359], [7.46, 2.937, 13.921], [2.139, 6.14, 18.46], [0.822, 6.133, 20.361], [2.072, 2.632, 21.947], [6.026, 7.89, 22.315], [3.856, 2.676, 18.15], [5.255, 7.894, 18.744], [7.321, 9.635, 21.94], [3.542, 9.631, 20.554], [-0.592, 0.886, 20.84], [7.322, 2.634, 21.944], [5.855, 2.643, 17.544], [7.322, 6.135, 21.946], [2.07, 6.13, 21.949], [-0.593, 7.885, 20.84], [3.215, 7.882, 22.372], [3.759, 5.015, 15.357], [3.22, 4.381, 22.373], [4.654, 3.732, 13.848], [4.656, 7.883, 20.844], [3.724, 6.073, 17.106], [3.544, 6.133, 20.561], [0.319, 4.94, 15.547], [0.773, 7.882, 22.316], [-0.59, 4.386, 20.844], [10.007, 3.733, 13.651], [6.997, 9.053, 18.38], [8.466, 0.883, 22.365], [8.793, 9.637, 20.548], [4.666, 4.424, 18.845], [3.214, 0.877, 22.367], [0.824, 2.642, 20.36], [1.982, 5.66, 14.879], [0.528, 3.214, 16.264], [2.068, 1.284, 18.072], [2.933, 9.982, 18.364], [4.661, 4.385, 20.848], [8.004, 2.465, 16.422], [0.629, 2.713, 18.185], [3.648, 9.996, 16.558], [3.546, 2.635, 20.56], [0.82, 9.634, 20.358], [8.47, 4.384, 22.367], [4.656, 0.883, 20.842], [9.778, 4.237, 18.758], [7.408, 6.544, 15.076], [0.777, 4.385, 22.322], [2.322, 8.08, 18.598], [8.794, 6.136, 20.557], [4.885, 6.612, 11.252], [5.934, 0.14, 11.237], [8.93, 9.404, 13.195], [2.078, 3.189, 13.63], [8.783, 0.883, 15.173], [6.784, 6.466, 10.825], [8.964, 5.685, 15.929], [3.498, 3.248, 11.474]]}, "run_times": ["melt and quench of 2 cells with the learned potential PET-MAD, 64 runs (152 atoms): 1,968 to 5,319 s each on 4 vCPUs (AMD EPYC, Intel Xeon).", "r²SCAN relaxation, 122 runs (152 atoms): 125 to 1,780 s each on 16 vCPUs (AMD EPYC, Intel Xeon).", "HSE06 single point, 4 runs (152 atoms): 335 to 426 s each on 16 vCPUs (AMD EPYC)."]}